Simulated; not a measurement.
{"step": "acac* → CH3C(CH)O* + CH3CO*", "abbreviations": {"acac": "acetylacetonate, C5H7O2"}, "face": "η₂-CuAl(001)", "about": "Part of a network of reactions for the thermal atomic layer deposition of CuAl on itself. The slab was cut from the crystal at rev-vdW-DF2's lattice (a = 12.064, b = 4.085, c = 6.914 Å), and is 11.3 Å thick, with its lowest 70% of atoms held and Al and Cu outermost. That cell is monoclinic, with β = 124.9°. In rev-vdW-DF2 it had the lowest surface energy of 43 endings of 6 low-index faces that aren't polar, each in its smallest cell, at chemical potentials midway between those of the film's equilibria with its two neighbouring solids. In rev-vdW-DF2's tests of this slab with Cl, CO and an adatom, a finer k-mesh than the energies' moved an energy of adsorption by up to 0.02 eV (1.6%), a wider cell (where the site was the same) by 0.01 eV (1.1%), and more held layers by 0.05 eV (3.6%), where the percentages are of those energies' mean size. The film is taken to be this form of the crystal, though it may grow in another, or be amorphous.", "method": "Plane-wave PAW DFT in our DFT code. rev-vdW-DF2 made the structures and vibrations, from starts that learned potentials proposed, and r²SCAN+rVV10, optB88-vdW and RPBE are single points on those structures. optB88-vdW is close kin to rev-vdW-DF2, so their agreement shows little, and RPBE has no dispersion, so it binds large fragments too weakly. A star marks what is adsorbed. Each fragment is alone in its cell on a clean face, where a film that grows is crowded and rough. Energies are electronic, with no zero-point energy unless they say so. The slab is Al60Cu55, with its lowest 80 atoms held, in a cell of 1.23 nm² by 30 Å, with a dipole correction. Its k-mesh is 2×2 shifted for structures and 3×3 shifted for energies, which are extrapolated from a Gaussian smearing of 0.2 eV. Each energy had a search for lower electronic states. rev-vdW-DF2's also tested for a magnet, and the other methods have spin only where it found one. Wavenumbers are with the slab held still, so by the reduced mass the stretch of a bond to one of its atoms is too low, by up to about half where that atom is much the lighter. Reactants and products are each at their lowest found, and apart, from runs that aren't among those timed here. Atoms count as bonded within 1.22 times the sum of their covalent radii plus 0.1 Å, and hollows of different stacking aren't told apart.", "search": "The learned potential PET-MAD began 18 scans and 40 guesses with the bonds half made, and refined the lowest, which it also tried at 24 other places. Another learned potential climbed from 32 copies of the lowest tops. DFT tried 3 of the lowest paths, and a lower one may exist. Moves between sites and conformers are taken to be faster than the step. One calculator jumped between all these structures, which is the likely cause of any warning on its trajectory's energy.", "known_errors": ["Against 15 barriers of small molecules on Ru, Rh, Ir and NiAl, derived from measurements (three are those of functionals that match molecular beams, one of them RPBE), the mean absolute error was 0.41 eV (46% of the mean size) in rev-vdW-DF2, 0.50 (55%) in r²SCAN+rVV10, 0.35 (39%) in optB88-vdW and 0.16 (18%) in RPBE. On average rev-vdW-DF2 put the 7 from the gas 0.56 eV (77%) too low, the 5 splittings on the surface 0.29 eV (31%) too low and the 3 recombinations 0.28 eV (22%) too high. In rev-vdW-DF2, 29 differences between them of over 0.2 eV (0.87 on average) were 58% off, and 86% had the right sign. So rev-vdW-DF2 missed our pass mark (0.2 eV and 25%, with differences under 50% off and 85% right in sign). RPBE met it. Trends between faces are barely tested. No measured case had a halogen, a precursor or a large ligand, or was on Mo or a silicide.", "A random 162 steps were searched again on PET-MAD alone, about three times as hard and from another seed. In rev-vdW-DF2 its top was over 0.1 eV lower (about 14% of a typical barrier) in 24, and that much higher in 11. Only 10 of the lower ones were converged saddles that lead to the products, and those were at most 0.5 eV lower.", "As a test of the program alone, VASP made r²SCAN+rVV10 single points on the same structures for 1099 steps of smaller fragments without spin. Its barriers differed from our DFT code's by a mean 0.004 eV (0.6% of their mean size), and by at most 0.03."], "outcome": "The top is a saddle that was converged on DFT's forces, with a negative curvature along its mode. DFT relaxations from its two sides gave the structures before and after it. Those could stop at 0.05 eV/Å, so either may be a shelf and no true minimum.", "top_above_the_reactants_eV": {"rev-vdW-DF2": 0.48, "r²SCAN+rVV10": 0.67, "optB88-vdW": 0.38, "RPBE": 0.72, "range": "0.34 eV, 60% of their mean size (0.29 eV without RPBE)"}, "reaction_energy_eV": {"rev-vdW-DF2": 0.01, "r²SCAN+rVV10": 0.18, "optB88-vdW": -0.09, "RPBE": 0.03, "range": "0.27 eV, of values near zero (0.27 eV without RPBE)", "signs": "differ"}, "rates": {"about": "By transition-state theory, at kT/h over the highest in free energy of the top and the two sides, with no tunnelling, diffusion or count of equivalent paths. Where two fragments meet, a constant is per site, and is to be multiplied by both coverages. The adsorbate's atoms vibrate harmonically on a rigid slab, with imaginary modes and those under 50 cm⁻¹ raised to that, which understates the entropy of what is loosely bound.", "°C": [200, 300, 400], "forward": {"rev-vdW-DF2_zero_point_change_to_the_top_eV": -0.07, "rev-vdW-DF2_prefactor_over_the_top_at_300_°C_per_s": "2.3e+11", "log10_rate_constant_per_s": {"rev-vdW-DF2": [7.0, 7.8, 8.3], "r²SCAN+rVV10": [5.0, 6.1, 6.9], "optB88-vdW": [8.1, 8.6, 9.1], "RPBE": [4.4, 5.7, 6.5], "range": [3.7, 2.9, 2.6], "range_without_RPBE": [3.1, 2.5, 2.2]}}, "backward": {"rev-vdW-DF2_zero_point_change_to_the_top_eV": 0.01, "rev-vdW-DF2_prefactor_over_the_top_at_300_°C_per_s": "3.5e+11", "log10_rate_constant_per_s": {"rev-vdW-DF2": [6.4, 7.2, 7.9], "r²SCAN+rVV10": [6.2, 7.1, 7.8], "optB88-vdW": [6.4, 7.3, 7.9], "RPBE": [4.1, 5.4, 6.3], "range": [2.3, 1.9, 1.6], "range_without_RPBE": [0.2, 0.2, 0.1]}}}, "in_rev-vdW-DF2": {"apart": {"acac*": "O to 1 Al (×2)", "CH3CO*": "C to 1 Al; O to 1 Al", "CH3C(CH)O*": "C to 2 Al; O to 1 Al"}, "along_the_path": {"before": {"eV_against_the_top_on_the_structures_mesh": -0.5, "parting_C5–C7_Å": 1.54, "bonded": "C to 1 Al (×2); O to 1 Al (×2)"}, "top": {"eV_against_the_top_on_the_structures_mesh": 0.0, "parting_C5–C7_Å": 2.1, "bonded": "C to 1 Al (×2); O to 1 Al (×2)"}, "after": {"eV_against_the_top_on_the_structures_mesh": -0.29, "parting_C5–C7_Å": 3.19, "bonded": "C to 1 Al (×2); O to 1 Al (×2)"}}, "at_the_top": {"bonds_to_the_slab_Å": {"C5–Al(s)": [2.04], "O6–Al(s)": [1.83], "C7–Al(s)": [2.0], "O14–Al(s)": [1.81]}, "own_bonds_Å": {"C1–C5": 1.51, "C5–O6": 1.34, "C7–C9": 1.41, "C9–C10": 1.5, "C9–O14": 1.31}, "bader_charge_e": -2.41, "bader_charges_e": {"C1": 0.03, "C5": 0.13, "O6": -1.33, "C7": -0.66, "C9": 0.67, "C10": 0.02, "O14": -1.36}, "work_function_eV": {"clean": 4.09, "with_it": 3.93}, "largest_move_of_a_slab_atom_Å": 0.5, "wavenumbers_cm-1": "240i 70 98 130 154 167 187 216 222 268 305 335 340 439 549 578 589 632 888 915 934 988 995 1009 1090 1108 1157 1320 1334 1341 1348 1409 1416 1426 1436 2912 2938 2969 2988 2989 3014 3054", "structure_Å": "C1 0.00 0.00 3.17; H2 -0.37 -0.60 4.02; H3 -0.35 1.04 3.27; H4 1.10 0.00 3.23; C5 -0.39 -0.60 1.84; O6 -0.09 -1.91 1.79; C7 -2.48 -0.47 1.98; H8 -2.45 -1.29 2.72; C9 -3.02 0.70 2.55; C10 -3.31 0.81 4.03; H11 -4.39 0.89 4.18; H12 -2.93 -0.05 4.59; H13 -2.86 1.74 4.42; O14 -3.36 1.78 1.90; Al(s) -0.07 0.45 0.12; Al(s) 0.17 -2.93 0.29; Al(s) -3.14 -1.02 0.18; Al(s) -3.42 2.46 0.22"}}, "run_times": ["a search for a fragment's poses with the learned potential PET-MAD (129 atoms): 1,356 s on 16 vCPUs (AMD EPYC).", "a search for a step's saddles with the learned potential PET-MAD (129 atoms): 2,372 s on 16 vCPUs (Intel Xeon).", "rev-vdW-DF2 search for a saddle and its ends in our DFT code, with the learned potential PET-MAD choosing the steps (129 atoms): 3,150 s on 16 vCPUs (Intel Xeon).", "rev-vdW-DF2 relaxation of a slab in our DFT code (115 atoms): 109 s on 16 vCPUs (Intel Xeon).", "rev-vdW-DF2 single point on a slab in our DFT code, with a search for lower electronic states, 3 runs (115 to 129 atoms): 36 to 521 s each on 16 vCPUs (AMD EPYC).", "r²SCAN+rVV10 single point on a slab in our DFT code, with a search for lower electronic states, 2 runs (115 to 129 atoms): 228 to 768 s each on 16 vCPUs (AMD EPYC, Intel Xeon).", "optB88-vdW single point on a slab in our DFT code, with a search for lower electronic states, 2 runs (115 to 129 atoms): 91 to 135 s each on 16 vCPUs (Intel Xeon).", "RPBE single point on a slab in our DFT code, with a search for lower electronic states, 2 runs (115 to 129 atoms): 85 to 175 s each on 16 vCPUs (AMD EPYC, Intel Xeon).", "searches for saddles and their ends with a learned potential, and not DFT (129 atoms): 24 s on one shared H100.", "rev-vdW-DF2 force constants of an adsorbate by finite differences in our DFT code, 3 runs (129 atoms): 608 to 3,786 s each on 16 vCPUs (AMD EPYC, Intel Xeon)."]}